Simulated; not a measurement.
{"reaction": "SiHMe3 + HF → SiHMe2F + CH4", "what": "Exchange of Me in trimethylsilane with HF, in the gas", "ligands": {"Me": "methyl"}, "about": "Each species is calculated as one uncharged molecule in vacuum, in its lowest form found, whatever its form in a real solid, liquid or vapour. Molecules are chosen to fill series, and some have never been made.", "series": ["Exchange of X in SiHX3 with HF, in the gas", "Exchange of Me in SiMe3Z with HF, in the gas", "Exchange of Me in SiHMe3 with a co-reactant, in the gas"], "method": {"program": "The DFT code, in Gaussian basis sets, with all electrons and scalar relativity (X2C).", "structures": "Shapes, conformers and spins were searched with the learned potential OrbMol-v2. The lowest few of each spin were then relaxed in PBE0-D3(BJ), which also gave the harmonic vibrations. That used x2c-TZVPPall on C and H, and the energies' basis on other atoms.", "energies": "Single points on those structures, each with a search for lower electronic states, in x2c-TZVPPall (quadruple zeta from K on) with added diffuse functions, and with no counterpoise correction. Open shells are unrestricted, and so is a singlet where that lowers it. Each species has the spin that is lowest in ωB97M-V, which is the main method. ωB97M(2) is a double hybrid.", "CCSD(T)": "On restricted Hartree–Fock orbitals, in x2c-TZVPPall, plus MP2's change on going to x2c-QZVPPall with added diffuse functions. Hf to Hg instead have cc-pwCVTZ-PP and cc-pwCVQZ-PP, with core potentials. The valence is correlated, with any shells just under it, and the rest is frozen. It isn't extrapolated to a complete basis.", "thermal_terms": "An ideal gas at 1 bar, of rigid rotors with PBE0-D3(BJ)'s unscaled harmonic vibrations. The entropy of modes under about 100 cm⁻¹ is damped by Grimme's formula. Only one conformer counts, so entropies and free energies of floppy molecules are rough. All the methods share these terms, and the spin–orbit shift.", "charges_and_bond_orders": "Intrinsic charges and spin populations come from the DFT code's own form of intrinsic atomic orbitals, and bond orders are Wiberg–Mayer indices in similar orbitals.", "spin_orbit_coupling": "Only degenerate radicals' first-order lowering is counted, from their PBE0 orbitals, or for a free atom from the DFT code's built-in PBE atom."}, "check_against_measurements": "On 30 measured exchange enthalpies (nearly all the mean, per ligand, of replacing all of a centre's halides, methyls or hydrides with HF or water), ωB97M-V is off by a mean of 5 kJ/mol (11%), and passes the marks that were set beforehand. Its changes between like molecules are 19% off, and 58 of the 58 clear ones have the right sign. The other methods' mean errors are PBE0-D3(BJ) 15% on 32, r²SCAN-D4 10% on 32, ωB97M(2) 9.7%, CCSD(T) 7.6%. Cases that the two ωB97M functionals were probably fitted to don't count for those.", "check_of_the_search": "Of 139 random reactions that were searched again, with 2.5 times the effort and other random starts, 0 of 263 species and 2 of 32 saddles came out over 4 kJ/mol lower. The largest fall in a barrier was 41 kJ/mol (13%). The reaction enthalpies moved by a mean of 0.1 kJ/mol (0.04%). That leaves out 1 whose repeat hadn't ended.", "products_less_reactants": {"enthalpy_at_298_K_kJ_per_mol": {"ωB97M-V": -146.1, "PBE0-D3(BJ)": -136.9, "r²SCAN-D4": -150.6, "ωB97M(2)": -146.2, "CCSD(T)": -146.4}, "agreement": "The 5 values agree on its sign. They span 14 kJ/mol, or 9% of ωB97M-V's.", "its_parts_kJ_per_mol": {"ωB97M-V electronic energy": -148.8, "spin–orbit shift": 0.0, "PBE0-D3(BJ) zero-point energy": 4.0, "heating to 298 K": -1.3}, "PBE0-D3(BJ)_entropy_at_298_K_J_per_mol_K": 5, "ωB97M-V_Gibbs_energy_at_1_bar_kJ_per_mol": {"298 K": -148, "500 K": -148, "700 K": -148}, "D3(BJ)_dispersion's_part_of_PBE0's_value_kJ_per_mol": 4.8}, "barrier": {"path": "One step, in the reactant's spin, in which one molecule of the co-reactant binds to the centre, and passes a hydrogen to the leaving ligand's donor atom. No other mechanism was searched, and one may be faster. Any complex of the two reactants isn't calculated here. Where a Lewis acid meets a base such as NH3 or H2O, the barrier from their complex can be higher by 100 kJ/mol or more.", "search": "It's the lowest found in 16 tries with the learned potential OrbMol-v2, refined in PBE0-D3(BJ). Only the potential's own saddle, which lies close by, was followed downhill to both sides.", "check_against_measurements": "This kind of step is unchecked, as the check had no such case. A check on 9 measured activation energies (of β-hydride elimination from alkyls of B, Al and Ga, and of the decay of SiH4, Si2H6 and GeH4) missed its marks, as only 5 gave a saddle in PBE0. With ωB97M-V added for such saddles, 9 of the same cases give one, and ωB97M-V is off by a mean of 10 kJ/mol (6.3%), and most on Si2H6, whose saddle lies under its products. Its changes between like molecules are 83% off, and too few are clear for a verdict.", "from_the_separate_reactants_to_the_saddle_without_tunnelling": {"enthalpy_at_298_K_kJ_per_mol": {"ωB97M-V": 143.7, "PBE0-D3(BJ)": 139.7, "r²SCAN-D4": 128.8, "ωB97M(2)": 152.1, "CCSD(T)": 157.5}, "agreement": "The 5 values agree on its sign. They span 29 kJ/mol, or 20% of ωB97M-V's.", "its_parts_kJ_per_mol": {"ωB97M-V electronic energy": 149.7, "spin–orbit shift": 0.0, "PBE0-D3(BJ) zero-point energy": -0.3, "heating to 298 K": -5.7}, "PBE0-D3(BJ)_entropy_at_298_K_J_per_mol_K": -136, "ωB97M-V_Gibbs_energy_at_1_bar_kJ_per_mol": {"298 K": 184, "500 K": 213, "700 K": 241}, "D3(BJ)_dispersion's_part_of_PBE0's_value_kJ_per_mol": -5.7}, "saddle_in_PBE0-D3(BJ)": {"imaginary_wavenumber_cm⁻¹": 891, "breaking": [{"bond": "F–H", "length_Å": 1.23, "order": 0.28}, {"bond": "Si–C", "length_Å": 2.169, "order": 0.42}], "forming": [{"bond": "C–H", "length_Å": 1.295, "order": 0.45}, {"bond": "Si–F", "length_Å": 2.013, "order": 0.24}], "moving_hydrogen's_intrinsic_charge_e": 0.35, "centre's_intrinsic_charge_e": 1.19, "atoms_Å": "Si 0.000 0.000 0.000; H -1.372 -0.424 0.360; C 1.046 -1.314 0.868; H 0.836 -1.226 1.940; H 2.121 -1.175 0.731; H 0.789 -2.332 0.570; C 0.686 1.616 0.623; H 1.068 1.506 1.639; H -0.067 2.402 0.591; H 1.518 1.934 -0.012; C 0.787 -0.706 -1.894; H 0.678 -0.470 -2.961; H 1.830 -0.528 -1.643; H 0.530 -1.755 -1.775; F -0.944 1.050 -1.435; H -0.119 0.214 -1.800"}}, "rates": {"method": "Transition-state theory for this one path, with no tunnelling or recrossing, for a free precursor molecule in 100 Pa of the co-reactant. It's capped where the step or its reverse would outrun the collisions of hard spheres 5 Å across. Where the two bind by over about 90 kJ/mol, most of the precursor can be held as their complex, and reacts more slowly than this. It's the forward rate alone, in the high-pressure limit, so a small molecule at a reactor's pressure can be far slower, and a surface far faster. The rates aren't checked against measurements, and an error of 10 kJ/mol changes one 8-fold at 300 °C. The methods share their entropies, whose error can be tenfold too, and isn't in the spread.", "200 °C": {"log10_of_the_rate_per_s": {"ωB97M-V": -13.1, "PBE0-D3(BJ)": -12.6, "r²SCAN-D4": -11.4, "ωB97M(2)": -14.0, "CCSD(T)": -14.6}, "spread_across_methods_in_powers_of_ten": 3.2, "in_ωB97M-V": {"set_by": "the saddle", "ΔH_kJ_per_mol": 143, "log10_of_the_prefactor_of_exp(−ΔH/RT)_per_s": 2.7}}, "300 °C": {"log10_of_the_rate_per_s": {"ωB97M-V": -10.3, "PBE0-D3(BJ)": -9.9, "r²SCAN-D4": -8.9, "ωB97M(2)": -11.0, "CCSD(T)": -11.5}, "spread_across_methods_in_powers_of_ten": 2.6, "in_ωB97M-V": {"set_by": "the saddle", "ΔH_kJ_per_mol": 143, "log10_of_the_prefactor_of_exp(−ΔH/RT)_per_s": 2.7}}, "400 °C": {"log10_of_the_rate_per_s": {"ωB97M-V": -8.3, "PBE0-D3(BJ)": -8.0, "r²SCAN-D4": -7.1, "ωB97M(2)": -8.9, "CCSD(T)": -9.3}, "spread_across_methods_in_powers_of_ten": 2.2, "in_ωB97M-V": {"set_by": "the saddle", "ΔH_kJ_per_mol": 143, "log10_of_the_prefactor_of_exp(−ΔH/RT)_per_s": 2.8}}}, "species": [{"species": "SiHMe3", "name": "trimethylsilane", "formula": "C3H10Si", "spin": "singlet", "starts_relaxed": {"by the learned potential": 16, "by DFT, until clearly higher": 1}, "in_PBE0-D3(BJ)": {"bonds_to_the_centre": [{"ligand": "H", "count": 1, "distances_Å": {"Si–H": 1.493}, "bond_order": 0.92, "relaxed_force_constant_N_per_m": 271, "ligand's_intrinsic_charge_e": -0.16}, {"ligand": "Me", "count": 3, "distances_Å": {"Si–C": 1.873}, "bond_order": 0.91, "relaxed_force_constant_N_per_m": 285, "ligand's_intrinsic_charge_e": -0.29}], "angles_degrees": {"C–Si–C": [110], "C–Si–H": [109]}, "centre's_charge_e": {"intrinsic": 1.03, "Bader": 2.81}, "dipole_moment_D": 0.59, "highest_filled_level_eV": -8.54, "orbital_gap_eV": 8.36, "zero_point_energy_kJ_per_mol": 311.5, "entropy_at_298_K_J_per_mol_K": 331, "strongest_harmonic_infrared_bands_[cm⁻¹,km/mol]": [[868, 61], [911, 317], [1273, 77], [2176, 158], [3130, 58]], "atoms_Å": "Si 0.000 0.000 0.000; H -1.474 -0.203 0.126; C 0.868 -1.176 1.171; H 0.572 -0.993 2.206; H 1.953 -1.056 1.107; H 0.632 -2.216 0.934; C 0.400 1.775 0.447; H 0.096 2.003 1.471; H -0.112 2.474 -0.218; H 1.474 1.962 0.366; C 0.504 -0.354 -1.769; H -0.006 0.313 -2.466; H 1.581 -0.216 -1.899; H 0.263 -1.381 -2.051"}}, {"species": "HF", "name": "hydrogen fluoride", "formula": "HF", "smiles": "F", "spin": "singlet"}, {"species": "SiHMe2F", "name": "fluorodimethylsilane", "formula": "C2H7FSi", "spin": "singlet", "starts_relaxed": {"by the learned potential": 16, "by DFT, until clearly higher": 1}, "in_PBE0-D3(BJ)": {"bonds_to_the_centre": [{"ligand": "H", "count": 1, "distances_Å": {"Si–H": 1.487}, "bond_order": 0.9, "relaxed_force_constant_N_per_m": 280, "ligand's_intrinsic_charge_e": -0.17}, {"ligand": "Me", "count": 2, "distances_Å": {"Si–C": 1.856}, "bond_order": 0.89, "relaxed_force_constant_N_per_m": 301, "ligand's_intrinsic_charge_e": -0.3}, {"ligand": "F", "count": 1, "distances_Å": {"Si–F": 1.61}, "bond_order": 0.65, "relaxed_force_constant_N_per_m": 487, "ligand's_intrinsic_charge_e": -0.57}], "angles_degrees": {"C–Si–C": [113], "C–Si–F": [108], "C–Si–H": [111], "F–Si–H": [106]}, "centre's_charge_e": {"intrinsic": 1.33, "Bader": 2.95}, "dipole_moment_D": 1.87, "highest_filled_level_eV": -8.87, "orbital_gap_eV": 8.67, "zero_point_energy_kJ_per_mol": 222.9, "entropy_at_298_K_J_per_mol_K": 324, "strongest_harmonic_infrared_bands_[cm⁻¹,km/mol]": [[785, 52], [920, 168], [930, 205], [1280, 77], [2210, 148]], "atoms_Å": "Si 0.000 0.000 0.000; H 1.241 -0.792 0.204; C -0.979 0.098 1.574; H -1.878 0.704 1.439; H -1.287 -0.900 1.894; H -0.386 0.541 2.376; C -0.987 -0.684 -1.415; H -1.296 -1.711 -1.204; H -0.398 -0.692 -2.334; H -1.885 -0.089 -1.590; F 0.472 1.489 -0.391"}}, {"species": "CH4", "name": "methane", "formula": "CH4", "smiles": "C", "spin": "singlet"}], "run_times": ["search over shapes, conformers and spins, with the learned potential OrbMol-v2, 4 runs (2 to 14 atoms): 10 to 21 s each on 4 vCPUs (AMD EPYC).", "PBE0-D3(BJ) relaxations and vibrations, in the DFT code, 4 runs (2 to 14 atoms): 4 to 23 s each on 4 vCPUs (AMD EPYC).", "single points in four functionals, with PBE0's charges and bond orders, in the DFT code, 5 runs (2 to 16 atoms): 9 to 59 s each on 4 vCPUs (AMD EPYC).", "CCSD(T) in a triple-zeta basis, and MP2 in a quadruple-zeta one, in the DFT code, 2 runs (14 to 16 atoms): 14 to 38 s each on 16 vCPUs (AMD EPYC).", "CCSD(T) in a triple-zeta basis, and MP2 in a quadruple-zeta one, in the DFT code, 2 runs (2 to 5 atoms): 3 to 5 s each on 4 vCPUs (AMD EPYC).", "CCSD(T) in a triple-zeta basis, and MP2 in a quadruple-zeta one, in the DFT code (11 atoms): 16 s on 8 vCPUs (AMD EPYC).", "search for the saddle point, with the learned potential OrbMol-v2 (16 atoms): 102 s on 4 vCPUs (Intel Xeon).", "PBE0-D3(BJ) saddle search and vibrations, in the DFT code (16 atoms): 34 s on 4 vCPUs (AMD EPYC)."]}